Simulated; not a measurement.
{"formula": "LaMg3Ag2", "space_group": "P6/mmm", "property": "Bader charges", "method": {"name": "r²SCAN, with Bader's analysis of the density", "program": "our DFT code", "known_error": "In our tests on over 100 crystals, our DFT code's and VASP's mean charges of an element differed by 0.01 e in the median, and by about 0.3 e at most, in perchlorates, where our DFT code's match a calculation with all the electrons."}, "notes": ["A Bader charge is not an oxidation state: in a salt it's usually smaller, and in an alloy it also counts how the atoms share the space.", "Our own script averages the atoms' charges, and gives any maximum of the density on a bond between two like atoms of a non-metal or metalloid to those atoms.", "Electrons between the atoms, as in an electride, count as an atom's unless the density has a maximum there."], "values": {"mean_charges_e": {"La": 1.32, "Mg": 1.14, "Ag": -2.37}, "mean_basin_volumes_Å3": {"La": 27.7, "Mg": 10.9, "Ag": 39.3}}, "structure": {"cell": {"a": 5.919, "c": 4.578}, "sites": [["La", "1a", 0, 0, 0], ["Mg", "3g", 0.5, 0, 0.5], ["Ag", "2c", "1/3", "2/3", 0]], "relaxed_in": "r²SCAN", "starting_structure": "a calculated one from the Alexandria database"}, "ground_state": {"method": "r²SCAN", "program": "our DFT code", "energy_above_hull_meV_per_atom": 0, "magnetic_order": "none"}, "run_times": {"this_property": ["Our DFT code, r²SCAN single point with Bader charges (6 atoms, 891 k-points): 14 s on 4 vCPUs (AMD EPYC)."]}}